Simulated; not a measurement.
{"formula": "CuMg2AlSe4", "space_group": "I-42m", "property": "lattice thermal conductivity", "of": {"temperature_K": 300}, "method": {"name": "the phonons' Boltzmann equation with three-phonon, four-phonon and isotope scattering, and wave-like tunnelling between branches, on forces from r²SCAN", "program": "The DFT code, phono3py 4.13 and FourPhonon 1.3, with our own scripts for the force constants", "known_error": "In our test of r²SCAN near 300 K on 44 crystals that are bonded in three dimensions, it lay typically 13% above single crystals' measured values and 50% above polycrystals', and one in ten was off by a factor of 2."}, "notes": ["The crystal is taken as perfectly ordered, and any mixing of its elements on one kind of site, as in a solid solution, would usually lower the conductivity, and greatly if their masses differ widely.", "The conductivity is a mean over directions, for the perfect lattice as it is at 0 K, whether or not that survives to this temperature.", "The force constants were fitted to the forces in 140 randomly displaced supercells, with Born charges found by perturbation theory with r²SCAN.", "The strongest bonds set the cubic forces' share, which says little of a loosely held atom.", "The carriers' medians are weighted by the heat that each mode carries, and that of the free path needn't be the product of the other two. These medians follow whichever modes still carry the heat, so more scattering can raise them.", "Branches are counted from the lowest at each wavevector.", "The phonons' mesh has 1,210 wavevectors, and a listed mode's share of the heat is that of all its equivalent wavevectors together. The modes nearest Γ also stand for the longer waves that the mesh misses, so their shares, and those of the lowest frequencies, depend on the mesh. The four-phonon rates are sampled at random, so the lifetime and share of a mode that is scattered mostly that way can be far off.", "Tunnelling between branches is in the conductivity, and is left out of the shares of the heat and of the medians.", "The grains' walls are taken to scatter every phonon. The values by axis within one grain have the bulk crystal's tunnelling.", "Wavevectors q are in the reciprocal axes of the conventional cell.", "The remaining notes are on the crystal's structure and ground state.", "r²SCAN puts Cu's and Ag's filled d levels too high, so such a compound's gap is typically 0.6 to 1.1 eV too narrow, and can close."], "structure": {"cell": {"a": 5.767, "c": 11.493}, "sites": [["Cu", "2a", 0, 0, 0], ["Mg", "4d", 0, 0.5, 0.25], ["Al", "2b", 0, 0, 0.5], ["Se", "8i", 0.2457, 0.2457, 0.3844]], "relaxed_in": "r²SCAN", "starting_structure": "a calculated one from the Alexandria database"}, "values": {"conductivity_W_per_m_K": 5.5, "conductivity_by_axis_W_per_m_K": {"a": 5.4, "b": 5.4, "c": 5.6}, "isotopically_pure_conductivity_W_per_m_K": 5.6, "conductivity_in_100_nm_grains_W_per_m_K": 2.9, "conductivity_by_axis_within_one_100_nm_grain_W_per_m_K": {"a": 2.9, "b": 2.9, "c": 2.7}, "frequency_below_which_heat_is_carried_in_100_nm_grains_cm-1": {"50%": 47, "90%": 122}, "percent_of_heat_by_the_lowest_three_branches_in_100_nm_grains": 69, "lattice_thermal_diffusivity_mm2_per_s": 3.4, "isochoric_heat_capacity_MJ_per_m3_K": 1.59, "heat_carriers": {"median_free_path_nm": 100, "median_speed_km_per_s": 2.2, "median_lifetime_ps": 41, "percent_of_heat_capacity_that_carries_half_the_heat": 0.82}, "frequency_below_which_heat_is_carried_cm-1": {"50%": 37, "90%": 99}, "percent_of_heat_by_frequency_cm-1": {"0 to 20": 18, "20 to 40": 39, "40 to 60": 25, "60 to 80": 3, "80 to 100": 5, "100 to 120": 4, "120 to 140": 2, "over 140": 3}, "percent_of_heat_by_branch": {"1": 37, "2": 30, "3": 15, "4": 1, "5": 2, "6": 1, "7 to 24": 14}, "modes_that_carry_the_most_heat": [{"branch": 1, "at": "q = (1/11, 0, 0)", "equivalent_wavevectors": 4, "frequency_cm-1": 14, "speed_km_per_s": 2.6, "lifetime_ps": 280, "percent_of_heat": 4.7}, {"branch": 3, "at": "q = (1/11, 0, 1/5)", "equivalent_wavevectors": 8, "frequency_cm-1": 37, "speed_km_per_s": 4.4, "lifetime_ps": 42, "percent_of_heat": 3.5}, {"branch": 1, "at": "q = (1/11, 0, 1/5)", "equivalent_wavevectors": 8, "frequency_cm-1": 15, "speed_km_per_s": 1.9, "lifetime_ps": 180, "percent_of_heat": 2.8}, {"branch": 2, "at": "q = (1/11, 0, 0)", "equivalent_wavevectors": 4, "frequency_cm-1": 14, "speed_km_per_s": 2.6, "lifetime_ps": 160, "percent_of_heat": 2.5}, {"branch": 2, "at": "q = (0, 0, 1/5)", "equivalent_wavevectors": 2, "frequency_cm-1": 15, "speed_km_per_s": 2.6, "lifetime_ps": 280, "percent_of_heat": 2.5}, {"branch": 1, "at": "q = (0, 0, 1/5)", "equivalent_wavevectors": 2, "frequency_cm-1": 15, "speed_km_per_s": 2.6, "lifetime_ps": 280, "percent_of_heat": 2.5}, {"branch": 3, "at": "q = (1/11, 0, 0)", "equivalent_wavevectors": 4, "frequency_cm-1": 23, "speed_km_per_s": 4.3, "lifetime_ps": 54, "percent_of_heat": 2.4}, {"branch": 3, "at": "q = (0, 0, 1/5)", "equivalent_wavevectors": 2, "frequency_cm-1": 26, "speed_km_per_s": 4.4, "lifetime_ps": 87, "percent_of_heat": 2.2}], "heat_capacity_weighted_anharmonic_linewidth_percent_of_frequency": 1.8, "cubic_forces_at_classical_thermal_displacements_percent_of_harmonic": 21, "four_phonon_percent_of_heat_carrying_phonons_scattering": 17, "tunnelling_percent_of_conductivity": 2}, "ground_state": {"method": "r²SCAN", "program": "dft", "energy_above_hull_meV_per_atom": 18, "magnetic_order": "none"}, "notes_on_the_results": {"notes": ["The conductivity would be 22% higher without four-phonon scattering, and 1% lower in the relaxation-time approximation.", "Our own correction for the longest sound waves, which phono3py's mesh samples poorly, gives 13% of the conductivity.", "Tunnelling isn't calculated again for the mean values without four-phonon scattering, with one isotope of each element and in grains, but is held at 0.13 W/(m K).", "By the fitted force constants, the lowest optical mode at Γ is 68 cm⁻¹, moving the atoms mostly perpendicular to c, with 50% of its kinetic energy on Se, 38% on Cu and 12% on Mg; and the lowest mode of the waves that double the cell, at the zone-boundary point q = (0, 0, 1), is 51 cm⁻¹, moving the atoms mostly perpendicular to c, with 53% of its kinetic energy on Se and 40% on Cu.", "A separate calculation of its harmonic spectrum, by frozen waves, found no imaginary mode at its own wavevectors."]}, "run_times": {"this_property": ["Drawing of randomly displaced supercells: 2 s on 4 vCPUs (AMD EPYC).", "r²SCAN single point, 80 runs: from 11 s (32 atoms, 12 k-points) to 26 s (40 atoms, 16 k-points) on 16 vCPUs (AMD EPYC), summing to 20 min.", "r²SCAN single point, 64 runs: from 18 s (24 atoms, 9 k-points) to 40 s (40 atoms, 6 k-points) on 4 vCPUs (AMD EPYC), summing to 31 min.", "r²SCAN DFPT permittivity and Born charges with their ground state (8 atoms, 75 k-points, further k-points of its own for the field's response): 65 s on 4 vCPUs (AMD EPYC).", "phono3py and FourPhonon, phonon Boltzmann transport with three-phonon scattering and randomly sampled four-phonon processes, after a fit of force constants to given forces (8 atoms, 1,210 three-phonon q-points): 3.1 min on 16 vCPUs (AMD EPYC).", "Together these used 8.3 vCPU-hours."]}}